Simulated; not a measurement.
{"formula": "OsSi", "space_group": "P2_13", "property": "Seebeck coefficient against doping and temperature", "of": {"carriers": "electrons"}, "method": {"name": "Boltzmann equation at a constant relaxation time, on r²SCAN's bands with spin–orbit coupling", "program": "The DFT code and BoltzTraP2 26.3.1", "known_error": "In our tests on 18 doped crystals with gaps under 1 eV in r²SCAN, it missed 76 measured coefficients by 24 μV/K in the median, and nine in ten by under 100."}, "notes": ["BoltzTraP2 interpolated the bands from 132 k-points that symmetry leaves distinct, and misses further points near the edges by about 2 meV.", "In an intermetallic compound of a transition metal, HSE06 can make the gap far too wide.", "The undoped values hang on the gap, and the coefficient above all on the assumption that electrons and holes have the same relaxation time.", "Each mass is that of one parabolic band with as many electrons and the same conductivity or Seebeck coefficient. Those are of the electrons alone, and count the undoped crystal's own among them.", "While one sign of carrier conducts, the coefficient depends on how the relaxation time changes with energy, and not on its length. The second set of values has scattering in proportion to the density of states, which in doped crystals missed measurements by more, nearly always falling short, and sometimes had the wrong sign.", "Doping only moves the Fermi level in the static crystal's bands, which is crude at 10²¹ per cm³. Phonon drag and polarons are left out, and whether the crystal can be so doped or so heated isn't calculated.", "The remaining notes are on the crystal's structure and ground state.", "In an intermetallic compound, boride, carbide or silicide of a transition metal, the gap in r²SCAN can be too wide as well as too narrow.", "With spin–orbit coupling a gap in r²SCAN is usually too narrow, so it needn't be nearer the real one than the gap without."], "caution": "Some of these results are doubtful; see the notes after them.", "structure": {"cell": {"a": 4.758}, "sites": [["Os", "4a", 0.1264, 0.1264, 0.1264], ["Si", "4a", 0.4145, 0.4145, 0.4145]], "relaxed_in": "r²SCAN", "starting_structure": "a measured one from the Crystallography Open Database"}, "values": {"net_doping_per_cm3": [1e+18, 1e+19, 1e+20, 1e+21], "seebeck_coefficient_microvolt_per_K": {"300 K": [-423, -475, -286, -121], "600 K": [52, -17, -307, -190], "900 K": [39, 28, -75, -217]}, "seebeck_coefficient_with_scattering_by_density_of_states_microvolt_per_K": {"300 K": [-126, -388, -209, -78], "600 K": [214, 182, -152, -141], "900 K": [160, 156, 104, -146]}, "conductivity_over_relaxation_time_1e18_per_ohm_m_s": {"300 K": [0.024, 0.18, 1.7, 15], "600 K": [0.87, 0.85, 1.6, 13], "900 K": [3.7, 3.7, 3.7, 12]}, "undoped_seebeck_coefficient_microvolt_per_K": {"300 K": 108, "600 K": 59, "900 K": 40}, "undoped_seebeck_coefficient_with_scattering_by_density_of_states_microvolt_per_K": {"300 K": 353, "600 K": 216, "900 K": 160}, "undoped_conductivity_over_relaxation_time_1e18_per_ohm_m_s": {"300 K": 0.019, "600 K": 0.87, "900 K": 3.7}, "undoped_carriers_of_each_sign_per_cm3": {"300 K": 4.1e+17, "600 K": 2.3e+19, "900 K": 1.1e+20}, "fermi_level_above_the_conduction_band_bottom_eV": {"300 K": [-0.13, -0.08, -0.01, 0.07], "600 K": [-0.17, -0.16, -0.1, 0.04], "900 K": [-0.19, -0.19, -0.16, -0.01]}, "conductivity_mass_in_electron_masses": {"300 K": [1.6, 1.6, 1.6, 1.9], "600 K": [2.0, 2.0, 2.0, 2.1], "900 K": [2.3, 2.3, 2.3, 2.4]}, "seebeck_mass_in_electron_masses": {"300 K": [4.1, 4.1, 4.2, 4.6], "600 K": [4.4, 4.4, 4.4, 4.4], "900 K": [4.3, 4.3, 4.3, 4.2]}, "highest_power_factor_over_relaxation_time_1e10_W_per_m_K2_s": {"300 K": 23, "600 K": 48, "900 K": 57}, "doping_at_that_power_factor_per_cm3": {"300 K": 7e+20, "600 K": 1e+21, "900 K": 1e+21}, "seebeck_coefficient_at_that_power_factor_microvolt_per_K": {"300 K": -146, "600 K": -190, "900 K": -217}, "gap_of_these_bands_eV": 0.29}, "ground_state": {"method": "r²SCAN", "program": "dft", "energy_above_hull_meV_per_atom": 0, "magnetic_order": "none"}, "notes_on_the_results": {"notes": ["The undoped crystal's own electrons and holes change the coefficient by 10 μV/K or more up to 10¹⁸ per cm³ at 300 K, up to 10²⁰ at 600 K and up to 10²¹ at 900 K, and the second set's often at heavier doping and lower temperature too. Those values, of which some even have their sign reversed, hang on the gap, and on giving electrons and holes the same relaxation time. HSE06 gives these bands a gap of 0.77 eV.", "The bands have a gap of 0.29 eV, against a gap of 0.61 eV without spin–orbit coupling.", "Within 0.3 eV of their bottom, the conduction bands have minima at a point near k = (0.42, 0, 0.01) (6 valleys, in one spin–orbit branch) and at a point near k = (0.43, 0, 0) (6 valleys, in one spin–orbit branch, 0.22 eV higher). Here k is in the reciprocal axes of the conventional cell. Valleys with a barrier of under 15 meV between them count as one. Where the coupling parts the spins, a valley that is named for a point may lie beside it.", "The highest power factor is sought among the dopings of 10¹⁷ to 10²¹ per cm³ that give the coefficient the carriers' own sign, and leave the Fermi level within 0.5 eV of the gap. At 600 and 900 K it is still rising at one of those limits."]}, "run_times": {"this_property": ["r²SCAN+SOC single point with band energies, 2 runs (8 atoms, 250 k-points): 7 s (bands at 35 k-points) and 19 s (bands at 114 k-points) on 16 vCPUs (Intel Xeon).", "r²SCAN+SOC single point with band energies (8 atoms, 250 k-points, bands at 15 k-points): 23 s on 4 vCPUs (Intel Xeon).", "BoltzTraP2, band interpolation and Boltzmann transport (8 atoms, 16 bands, 132 irreducible k-points): 6 s on 4 vCPUs (AMD EPYC).", "BoltzTraP2, band interpolation and search for valleys (8 atoms, 16 bands, 132 irreducible k-points): 3 s on 4 vCPUs (AMD EPYC).", "Together these used 9.1 vCPU-minutes."]}}